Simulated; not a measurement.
{"formula": "C16H24N2NiO10S2", "space_group": "P-1", "property": "effective masses", "method": {"name": "r²SCAN+rVV10 without spin–orbit coupling or phonons, as the bare bands' conductivity masses, averaged over each edge's carriers at 300 K", "program": "The DFT code and BoltzTraP2 26.3.1"}, "notes": ["A carrier's mass is the harmonic mean over directions.", "The distance to the next band is the least at one k-point, among the states within 0.1 eV of the edge.", "A density-of-states mass is that of one band with both spins which would hold as many carriers.", "The moments are held in their order, which a real crystal may have lost at 300 K. Another order, even of nearly the same energy, can halve or double a heavy mass.", "Values are capped at 50 mₑ. A heavier mass is only rough, and the interpolation's noise can make it far too light.", "Coordinates of k are in the reciprocal axes of the conventional cell.", "The remaining notes are on the crystal's structure and ground state.", "Without a U, the gap in r²SCAN+rVV10 of a compound with moments on an open d shell can be several times too narrow.", "r²SCAN+rVV10 can choose the wrong magnetic order, or give one to a crystal that really has none."], "caution": "Some of these results are doubtful; see the notes after them.", "structure": {"cell": {"a": 4.741, "b": 8.497, "c": 13.005, "alpha": 86.84, "beta": 78.58, "gamma": 86.1}, "sites": [["N", "2i", 0.2704, 0.7272, 0.7078], ["H", "2i", 0.0749, 0.5708, 0.3296], ["H", "2i", 0.1121, 0.1405, 0.1607], ["H", "2i", 0.1566, 0.7695, 0.0962], ["H", "2i", 0.2075, 0.4148, 0.4834], ["H", "2i", 0.2066, 0.6703, 0.8666], ["H", "2i", 0.2173, 0.1666, 0.5826], ["H", "2i", 0.3026, 0.839, 0.2885], ["H", "2i", 0.3909, 0.0404, 0.1121], ["H", "2i", 0.3699, 0.5264, 0.1518], ["H", "2i", 0.3878, 0.3339, 0.6134], ["H", "2i", 0.4374, 0.7978, 0.0057], ["H", "2i", 0.4546, 1.0071, 0.3201], ["Ni", "1a", 0, 0, 0], ["C", "2i", 0.2576, 0.4856, 0.3201], ["C", "2i", 0.2653, 0.1361, 0.7906], ["C", "2i", 0.3329, 0.4, 0.4053], ["C", "2i", 0.3424, 0.6439, 0.7917], ["C", "2i", 0.4159, 0.2082, 0.5991], ["C", "2i", 0.4227, 0.4627, 0.2205], ["C", "2i", 0.4287, 0.7072, 0.6086], ["C", "2i", 0.4998, 0.1187, 0.6937], ["O", "2i", 0.0499, 0.8296, 0.7184], ["O", "2i", 0.049, 0.2273, 0.7878], ["O", "2i", 0.2304, 0.1086, 0.0917], ["O", "2i", 0.2305, 0.7862, 0.0191], ["O", "2i", 0.3077, 0.0549, 0.8726], ["S", "2i", 0.2972, 0.8262, 0.5136]], "relaxed_in": "r²SCAN+rVV10", "starting_structure": "a measured one from the Crystallography Open Database"}, "values": {"electron_mass_mₑ": 34, "electron_masses_by_direction_mₑ": {"at 15° from [1−10]": 23, "at 19° from [110]": 30, "at 10° from the normal to the ab plane": "over 50"}, "electron_density_of_states_mass_mₑ": 11, "effective_density_of_conduction_states_at_300_K_per_cm3": 9.1e+20, "conduction_bottom_at": "zone-boundary point k = (0, 0.5, 0.5)", "distance_to_the_next_conduction_band_of_its_spin_eV": 0.06, "distance_to_the_conduction_bottom_of_the_other_spin_eV": 0.0, "hole_mass_mₑ": 5.5, "hole_masses_by_direction_mₑ": {"along a": 1.9, "at 2° from the normal to the ac plane": 44, "normal to the ab plane": "over 50"}, "hole_density_of_states_mass_mₑ": 5.9, "effective_density_of_valence_states_at_300_K_per_cm3": 3.6e+20, "valence_top_at": "zone-boundary point k = (0.5, 0, 0)", "distance_to_the_next_valence_band_of_its_spin_eV": 0.07, "distance_to_the_valence_top_of_the_other_spin_eV": 0.0}, "ground_state": {"method": "r²SCAN+rVV10", "program": "dft", "energy_above_hull_meV_per_atom": 222, "magnetic_order": "ferromagnetic", "kind_of_order_is_decided_in_this_method": false}, "notes_on_the_results": {"notes": ["Electrons, whose edge lies at the zone-boundary point k = (0, 0.5, 0.5): 23.3 mₑ at 15° from [1−10], 30.0 at 19° from [110] and 89 at 10° from the normal to the ab plane, with a harmonic mean of 34.3. Their density-of-states mass, that of one band with both spins which would hold as many carriers as all their valleys do, is 10.9 mₑ. At the edge's own wavevector, the next band of its spin lies 0.22 eV higher. Among the states within 0.1 eV of the edge, that vertical distance falls to about 0.06 eV. The other spin's edge lies at about the same level.", "Holes, whose edge lies at the zone-boundary point k = (0.5, 0, 0): 1.93 mₑ along a, 43.7 at 2° from the normal to the ac plane and 300 normal to the ab plane, with a harmonic mean of 5.51. Their density-of-states mass, that of one band with both spins which would hold as many carriers as all their valleys do, is 5.90 mₑ. At the edge's own wavevector, the next band of its spin lies 0.28 eV lower. Among the states within 0.1 eV of the edge, that vertical distance falls to about 0.07 eV. The other spin's edge lies at about the same level.", "The remaining notes are on the crystal's structure and ground state.", "The magnetic order is undecided, since the lowest states are too close to rank with confidence."], "on_the_method": {"known_error": "We have no test on magnets or on crystals of molecules or on bands as narrow as its electrons' and holes', whose masses depend strongly on the functional, and whose real carriers often hop as small polarons."}}, "run_times": {"this_property": ["r²SCAN+rVV10 single point with band energies, 4 runs (55 atoms, 96 k-points, spin-polarised): from 35 s (bands at 55 k-points) to 1.7 min (bands at 293 k-points) on 16 vCPUs, summing to 5.3 min.", "BoltzTraP2, band interpolation and Boltzmann transport (55 atoms, 18 bands, 308 irreducible k-points): 5 s on 4 vCPUs (Intel Xeon).", "Together these used 85 vCPU-minutes."]}}